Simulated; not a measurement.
{"formula": "CaAg4Al8", "space_group": "I4/mmm", "property": "electric field gradients and quadrupole couplings", "method": {"name": "r²SCAN", "program": "dft", "known_error": "In our tests on 74 crystals, 83 quadrupole couplings of various elements lay typically 10% from the measured ones, and within 25% four times in five, though small ones can be far off."}, "notes": ["The gradients are for atoms at rest. Vzz is the tensor's principal value of largest size. A coupling is the size of eQVzz/h, for the isotope's tabulated quadrupole moment Q (Stone, IAEA, INDC(NDS)-0833, 2021). A site's number counts its element's sites in the structure's order."], "caution": "Some of these results are doubtful; see the notes after them.", "values": {"sites": {"Ca": {"Vzz_1e21_V_per_m2": 0.11, "asymmetry": 0.0, "isotope": "43Ca", "quadrupole_coupling_size_MHz": 0.104, "highest_NQR_line_MHz": 0.022}, "Ag": {"Vzz_1e21_V_per_m2": -1.44, "asymmetry": 0.8}, "Al1": {"Vzz_1e21_V_per_m2": 1.81, "asymmetry": 0.78, "Vzz_axis": "along c", "isotope": "27Al", "quadrupole_coupling_size_MHz": 6.43, "highest_NQR_line_MHz": 1.76}, "Al2": {"Vzz_1e21_V_per_m2": 1.18, "asymmetry": 0.38, "Vzz_axis": "at right angles to c", "isotope": "27Al", "quadrupole_coupling_size_MHz": 4.18, "highest_NQR_line_MHz": 1.22}}}, "structure": {"cell": {"a": 9.154, "c": 5.453}, "sites": [["Ca", "2a", 0, 0, 0], ["Ag", "8f", 0.25, 0.25, 0.25], ["Al", "8i", 0.3543, 0, 0], ["Al", "8j", 0.2815, 0.5, 0]], "relaxed_in": "r²SCAN", "starting_structure": "a guess, made by putting other elements into another crystal's structure, and relaxing or resizing it with learned potentials"}, "ground_state": {"method": "r²SCAN", "program": "dft", "energy_above_hull_meV_per_atom": 28, "magnetic_order": "none"}, "notes_on_the_results": {"notes": ["By Löwdin's projections, Al1's p orbital along the axis of Vzz holds 0.67 electrons, and the two across it 0.82 each on average; Al2's p orbital along the axis of Vzz holds 0.71 electrons, and the two across it 0.86 each on average. These counts move charge from anions to cations, so they compare only between sites with like neighbours, and to about 0.03 electron. In our tests an imbalance of under 0.2 electron followed the gradient poorly.", "At Ca and Ag, a coarser mesh of k-points may change the gradient by up to a quarter, or by 0.04 × 10²¹ V/m² where it is small."]}, "run_times": {"this_property": ["r²SCAN single point with electric field gradients (13 atoms, 864 k-points): 8 s on 16 vCPUs (AMD EPYC).", "r²SCAN single point with electric field gradients (13 atoms, 384 k-points): 12 s on 4 vCPUs (AMD EPYC).", "r²SCAN single point (13 atoms, 384 k-points): 17 s on 4 vCPUs (AMD EPYC).", "Together these used 4.1 vCPU-minutes."]}}